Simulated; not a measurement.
{"formula": "Ba5Ga6O14", "space_group": "Cmc2_1", "property": "spin–orbit splittings at the band edges", "method": {"name": "r²SCAN with spin–orbit coupling", "program": "dft", "known_error": "In our tests on 11 semiconductors with no atom heavier than tellurium, r²SCAN's split-off energies were typically 5% under the measured ones (in Carrier and Wei, arXiv:cond-mat/0403409), while its gaps are usually too narrow, and its spin splittings have had only one test against measurement (Sakano et al., arXiv:1205.3005)."}, "notes": ["The bands, and so the gap, were made self-consistent with spin–orbit coupling, with no atom moved.", "Coordinates of k are in the reciprocal axes of the conventional cell.", "The remaining notes are on the crystal's structure and ground state.", "The gap in r²SCAN is typically 20 to 30% too narrow, by our tests."], "values": {"r²SCAN_gap_without_the_coupling_eV": 3.52, "r²SCAN_gap_with_the_coupling_eV": 3.51, "valence_top_at": "near k = (0.75, 0, 0)", "conduction_bottom_at": "Γ", "valence_spin_splitting_meV": 21, "valence_spin_splitting_coefficient_α_eV_Å": 0.12, "conduction_spin_splitting_meV": 0, "conduction_spin_splitting_coefficient_α_eV_Å": "under 0.05"}, "structure": {"cell": {"a": 12.083, "b": 11.72, "c": 11.445}, "sites": [["Ba", "4a", 0, 0.0113, 0], ["Ba", "8b", 0.1433, 0.3345, 0.0407], ["Ba", "8b", 0.1539, 0.3652, 0.4706], ["Ga", "4a", 0, 0.1987, 0.2796], ["Ga", "4a", 0, 0.4922, 0.7584], ["Ga", "8b", 0.1364, 0.1545, 0.7362], ["Ga", "8b", 0.2413, 0.0959, 0.2573], ["O", "4a", 0, 0.1615, 0.6653], ["O", "4a", 0, 0.1936, 0.1234], ["O", "4a", 0, 0.355, 0.3132], ["O", "4a", 0, 0.494, 0.5995], ["O", "8b", 0.128, 0.4428, 0.8367], ["O", "8b", 0.127, 0.1434, 0.3569], ["O", "8b", 0.1504, 0.151, 0.8935], ["O", "8b", 0.2056, 0.0261, 0.6616], ["O", "8b", 0.2183, 0.2764, 0.6709]], "relaxed_in": "r²SCAN", "starting_structure": "a calculated one from the Materials Project"}, "ground_state": {"method": "r²SCAN", "program": "dft", "energy_above_hull_meV_per_atom": 42, "magnetic_order": "none"}, "notes_on_the_results": {"notes": ["Without the coupling, neither edge is a threefold level that lies clear of the other bands, so no split-off energy is given.", "Spins at the valence edge: the band's two branches lie 21 meV apart. The edge lies 0.130 Å⁻¹ from the zone-boundary point k = (1, 0, 0), where time reversal makes them meet, and 9.2 meV higher than the band there. Near that point they part by 2αk, with a linear coefficient α of 0.12 eV Å along [1 0 0] and next to nothing across it. The spins keep mostly to one axis, along [0 1 0]. Their component along it makes up 99% of their squared length, with each direction of k weighted by its splitting squared. Rashba's pattern makes up 42% of the spins' squared length, with the same weights.", "Spins at the conduction edge: the band's two branches lie within 1 meV of each other. Near Γ they have no splitting that is linear in k, or one with a coefficient under 0.05 eV Å."]}, "run_times": {"this_property": ["r²SCAN+SOC single point with band energies (50 atoms, 16 k-points, with a search for the band edges over many further k-points): 8.2 min on 16 vCPUs (AMD EPYC)."]}}